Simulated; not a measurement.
{"formula": "Hf7Co2As2", "space_group": "Imm2", "property": "relaxed structure and formation energy", "method": {"name": "r²SCAN", "program": "dft", "known_error": "On alloys and other crystals with few anions or none in our tests, it missed measured formation enthalpies by 0.05 eV per atom and volumes by 1.5% on average. Its competing phases and elements may have used any of our builds. Put on one zero, their energies agreed within 0.13 meV per atom in nine of ten, but about one magnetic run in fifty ended in another state."}, "notes": ["A learned potential took the relaxation's first steps, and DFT finished it. No distortion of lower symmetry was looked for, except any that an order of spins or orbitals brings, so the crystal may be unstable against one.", "The values with spin–orbit coupling rest on a further run, with no atom moved. All the others leave it out.", "The hull is built from a list of measured and predicted phases of these elements, in the same method. Most of those were relaxed by a learned potential and then loosely by DFT, which in a few left the potential's cell as it was.", "In our tests the cohesive energies of 22 transition metals missed by 0.4 eV per atom on average, and a compound carries its elements' errors in proportion.", "The states at the Fermi level are averaged over about 0.1 eV.", "A label such as Hf1 counts that element's sites, in the structure's order.", "Our list of phases has no other structure of this formula, so none was compared.", "r²SCAN puts the magnetic metals Cr, Fe and Co too low in energy beside many of their compounds, so one that has been made can seem unstable, most of all where that element is among its competing phases. In our tests, the formation energies of CoSb, Co₂P, Zr₂Co, HfCo₂, FeGe, FeSi and Cr₃Si lay about 0.1 to 0.2 eV per atom above measured ones, but those of Pt's alloys with Cr or Fe (CrPt₃, FePt, FePt₃ and Fe₃Pt) lay about as far below."], "structure": {"cell": {"a": 3.508, "b": 13.734, "c": 8.587}, "sites": [["Hf", "2a", 0, 0, 0], ["Hf", "4d", 0, 0.1256, 0.4123], ["Hf", "4d", 0, 0.3168, 0.622], ["Hf", "4d", 0, 0.3588, 0.2613], ["Co", "4d", 0, 0.2384, 0.9298], ["As", "2a", 0, 0, 0.6621], ["As", "2b", 0, 0.5, 0.7556]], "relaxed_in": "r²SCAN", "before_relaxation": {"source": "a calculated one from the Alexandria database", "space_group": "Imm2", "cell": {"a": 3.515, "b": 13.838, "c": 8.603}, "sites": [["Hf", "2a", 0, 0, 0], ["Hf", "4d", 0, 0.126, 0.4146], ["Hf", "4d", 0, 0.3177, 0.624], ["Hf", "4d", 0, 0.3579, 0.2611], ["Co", "4d", 0, 0.2381, 0.9312], ["As", "2a", 0, 0, 0.6647], ["As", "2b", 0, 0.5, 0.7575]]}}, "values": {"formation_energy_eV_per_atom": -0.612, "energy_above_hull_meV_per_atom": 46, "cohesive_energy_eV_per_atom": 6.04, "band_gap_eV": 0.0, "states_at_fermi_level_per_eV_per_atom": 0.67, "unenhanced_sommerfeld_coefficient_mJ_per_K2_per_mol_of_atoms": 1.59, "density_g_per_cm3": 12.18, "volume_Å3_per_atom": 18.8, "magnetic_order": "none", "formation_energy_with_spin_orbit_eV_per_atom": -0.618, "band_gap_with_spin_orbit_eV": 0.0, "states_at_fermi_level_with_spin_orbit_per_eV_per_atom": 0.67, "dimensions_of_bonding": 3, "is_polar": true, "nearest_neighbours_Å": {"Hf–Co": 2.52, "Hf–As": 2.75}, "neighbours": {"Hf1": "3 As (2 at 2.81 and 1 at 2.90 Å), 10 Hf (4 at 3.24, 4 at 3.32 and 2 at 3.51 Å) and 2 Co at 3.33 Å", "Hf2": "2 Co at 2.57 Å, 3 As (1 at 2.75 and 2 at 2.80 Å) and 9 Hf at 3.15 to 3.51 Å", "Hf3": "3 Co (2 at 2.52 and 1 at 2.85 Å), 1 As at 2.77 Å and 10 Hf at 3.15 to 3.51 Å", "Hf4": "3 Co (2 at 2.64 and 1 at 3.29 Å), 2 As at 2.75 Å and 10 Hf at 3.15 to 3.51 Å", "Co": "9 Hf (7 at 2.52 to 2.85 and 2 at 3.29 to 3.33 Å)", "As1": "7 Hf (6 at 2.75 and 1 at 2.90 Å)", "As2": "8 Hf (2 at 2.77, 4 at 2.80 and 2 at 2.81 Å)"}, "shortest_distances_of_other_pairs_Å": {"Co–Co": 3.51}, "lowest_mixture_of_other_formulas": [{"formula": "Hf3As", "space_group": "C2/c", "share_of_atoms": 0.364, "formation_energy_eV_per_atom": -0.719, "structure_is_from": "the Materials Project"}, {"formula": "HfCo", "space_group": "Pm-3m", "share_of_atoms": 0.364, "formation_energy_eV_per_atom": -0.412, "structure_is_from": "the Materials Project"}, {"formula": "Hf2As", "space_group": "Pnnm", "share_of_atoms": 0.273, "formation_energy_eV_per_atom": -0.904, "structure_is_from": "the Materials Project"}], "energy_above_that_mixture_meV_per_atom": 46}, "notes_on_the_results": {"notes": ["Through its 1 to 3 As, each Hf shares a face with 0 to 1 Hf, edges with 0 to 2 Hf, and corners with 7 to 16 Hf (Hf–As–Hf 69 to 144°). That count leaves out Co.", "The formation energy is relative to hcp Hf, ferromagnetic fcc Co (lower in r²SCAN than its usual form) and black As (not its usual form).", "No lower state came from starting with parallel or opposed spins."]}, "run_times": {"relaxation_and_ground_state": ["The learned potential PET-OMat, first guess at the structure, which DFT may not use (11 atoms): 13 s on 4 vCPUs (AMD EPYC).", "r²SCAN single point, 5 runs (11 atoms): from 51 s (225 k-points, light settings) to 2.0 min (432 k-points) on 4 vCPUs (Intel Xeon), summing to 5.9 min.", "r²SCAN single point, 8 runs (spin-polarised, light settings): from 29 s (11 atoms, 225 k-points) to 4.4 min (22 atoms, 144 k-points) on 16 vCPUs (Intel Xeon), summing to 13 min.", "r²SCAN relaxation (11 atoms, 216 k-points, 6 steps): 42 s on 16 vCPUs (Intel Xeon).", "r²SCAN single point with band energies (11 atoms, 225 k-points, bands at 205 k-points): 45 s on 16 vCPUs (Intel Xeon).", "r²SCAN single point with density of states (11 atoms, 128 k-points, 1,024-point k-mesh for the density of states): 34 s on 16 vCPUs (Intel Xeon).", "r²SCAN+SOC single point with density of states (11 atoms, 128 k-points, 1,024-point k-mesh for the density of states): 1.9 min on 16 vCPUs (Intel Xeon).", "Together these used 4.9 vCPU-hours."]}}